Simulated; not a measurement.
{"material": "amorphous Zr₀.₉P₀.₁O₂.₀₅ on Ge", "family": "amorphous insulators on silicon, germanium and other cubic channels", "design": {"channel": "Ge", "host": "Zr", "guest": "P", "share": 0.1, "nitrogen": 0}, "what": "one periodic stack of amorphous Zr₀.₉P₀.₁O₂.₀₅ and Ge(001), with two interfaces", "formula": "Zr36Ge88O98P4", "method": "A stack is periodic, with two abrupt interfaces on Ge(001), and has no native oxide, interlayer, hydrogen or fixed charge. The insulator has just enough extra anions to take the electrons of the faces' cut bonds. The insulator was melted and quenched between the faces by the learned potential PET-MAD, with every mass set to 25 u, under restraints that keep the channel whole, its back bonds free of anions, the anions apart and the film unpolarised. Then r²SCAN relaxed it for up to about eight steps at one k-point, with the channel's inner planes held, and lined up the two sides by the potentials at their atoms. The insulator's edges are medians over 6 cells of the glass alone, which PET-MAD quenched and r²SCAN relaxed. They are from PBE0 with 1/ε∞ of exact exchange, in one snapshot of PET-MAD's zero-point and 300 K vibrations. The channel's edges are HSE06's at r²SCAN's lattice, with the valence edge raised as spin–orbit coupling raises r²SCAN's. The code is our DFT code, but for the channel's lattice and spin–orbit shift and the glass's ε∞, which are VASP's.", "check_against_measurements": {"summary": "This method failed its check, against internal photoemission from one group on 12 channels and photoemission from seven groups on silicon. Between channels, a change in the insulator's conduction edge over the channel's valence edge was 0.68 eV off (root mean square), where 0.5 was allowed and predicting no change gives 0.70. A change of insulator was 0.69 eV off for electrons, against 0.64, and 0.87 for holes, against 0.92. Without silica, both were about twice as far off as predicting no change. Against internal photoemission, the conduction edges of insulators other than silica lay 0.5 eV too low on silicon, on average, and 0.5 eV too high on germanium. Barriers for holes were 0.7 eV too high on average, and Al₂O₃'s and HfO₂'s on silicon 0.9 to 2.3 eV too high. Nine of the alloy channels weren't compared, SiGe among them. The channel's gap, which the barrier for electrons subtracts, is unchecked, as are the density, the permittivity and the bonds.", "properties": {}}, "caveats": ["The potential feels no long-range field, and it sets where the ions near the interface end up, and so the interface's dipole. Melting eight pairs again in r²SCAN moved their mean barriers by up to 0.7 eV, and the standard errors leave that out.", "A stack has a gap if r²SCAN gives it over 0.3 eV at its one k-point. The others are averaged in, and the mean is unsound if they are the majority.", "By our own rule, a cell is partly crystallised if its cations' strongest Bragg peak is over half a perfect crystal's. Glassy ones have 0.15 to 0.4 of it, and some lie between.", "The hybrid's gaps of these glasses can miss those of real films by about 2 eV either way. Silica's is 9.9 eV against a measured 8.9 (Afanas'ev and Stesmans, 2000)."], "this_stack": {"electron_barrier_ev": 2.445, "hole_barrier_ev": 2.733, "r2scan_gap_at_one_k_point_ev": 0.775}, "mean_of_all_stacks": {"electron_barrier_ev": 2.215, "hole_barrier_ev": 2.963, "percent_with_a_gap": 100.0}, "partly_crystallised": false, "strongest_bragg_peak_of_the_cations": 0.274, "mean_atom_of_the_channel_faces": {"bonds_to_insulator_anions": 2.062, "bonds_to_insulator_cations": 0.0, "bonds_along_the_face": 0.0, "share_with_under_four_bonds": 0.062}, "largest_force_left_ev_angstrom": 0.765, "quench_ps": 14.1, "structure_from_learned_potential": {"lattice_angstrom": [[11.361, 0.0, 0.0], [0.0, 11.361, 0.0], [0.0, 0.0, 32.475]], "sites_fractional": [["Ge", 0.0236, 0.0412, 0.4406], ["Ge", 0.2364, 0.2394, 0.4297], ["Ge", 0.9826, 0.4504, 0.4379], ["Ge", 0.168, 0.7533, 0.4612], ["Ge", 0.567, 0.0447, 0.4434], ["Ge", 0.7609, 0.2629, 0.4289], ["Ge", 0.5038, 0.5388, 0.4399], ["Ge", 0.7308, 0.7319, 0.4387], ["Ge", 0.1222, 0.3714, 0.3867], ["Ge", 0.3939, 0.123, 0.3988], ["Ge", 0.1254, 0.8815, 0.3999], ["Ge", 0.3538, 0.6522, 0.3978], ["Ge", 0.6187, 0.3907, 0.3953], ["Ge", 0.8823, 0.1272, 0.3905], ["Ge", 0.6287, 0.8808, 0.3953], ["Ge", 0.8773, 0.6143, 0.3991], ["Ge", 0.9996, 0.2487, 0.346], ["Ge", 0.2609, 0.9991, 0.3539], ["Ge", 0.9999, 0.7483, 0.3544], ["Ge", 0.2567, 0.5066, 0.3505], ["Ge", 0.5017, 0.2546, 0.3517], ["Ge", 0.7536, 0.9985, 0.3501], ["Ge", 0.4982, 0.7516, 0.3516], ["Ge", 0.7514, 0.5038, 0.3507], ["Ge", 0.125, 0.125, 0.3061], ["Ge", 0.375, 0.375, 0.3061], ["Ge", 0.125, 0.625, 0.3061], ["Ge", 0.375, 0.875, 0.3061], ["Ge", 0.625, 0.125, 0.3061], ["Ge", 0.875, 0.375, 0.3061], ["Ge", 0.625, 0.625, 0.3061], ["Ge", 0.875, 0.875, 0.3061], ["Ge", 0.0, 0.0, 0.2624], ["Ge", 0.25, 0.25, 0.2624], ["Ge", 0.0, 0.5, 0.2624], ["Ge", 0.25, 0.75, 0.2624], ["Ge", 0.5, 0.0, 0.2624], ["Ge", 0.75, 0.25, 0.2624], ["Ge", 0.5, 0.5, 0.2624], ["Ge", 0.75, 0.75, 0.2624], ["Ge", 0.125, 0.375, 0.2186], ["Ge", 0.375, 0.125, 0.2186], ["Ge", 0.125, 0.875, 0.2186], ["Ge", 0.375, 0.625, 0.2186], ["Ge", 0.625, 0.375, 0.2186], ["Ge", 0.875, 0.125, 0.2186], ["Ge", 0.625, 0.875, 0.2186], ["Ge", 0.875, 0.625, 0.2186], ["Ge", 0.0, 0.25, 0.1749], ["Ge", 0.25, 0.0, 0.1749], ["Ge", 0.0, 0.75, 0.1749], ["Ge", 0.25, 0.5, 0.1749], ["Ge", 0.5, 0.25, 0.1749], ["Ge", 0.75, 0.0, 0.1749], ["Ge", 0.5, 0.75, 0.1749], ["Ge", 0.75, 0.5, 0.1749], ["Ge", 0.125, 0.125, 0.1312], ["Ge", 0.375, 0.375, 0.1312], ["Ge", 0.125, 0.625, 0.1312], ["Ge", 0.375, 0.875, 0.1312], ["Ge", 0.625, 0.125, 0.1312], ["Ge", 0.875, 0.375, 0.1312], ["Ge", 0.625, 0.625, 0.1312], ["Ge", 0.875, 0.875, 0.1312], ["Ge", 0.0039, 0.0018, 0.0853], ["Ge", 0.2473, 0.2557, 0.0849], ["Ge", 0.0055, 0.4985, 0.0867], ["Ge", 0.2539, 0.7502, 0.0863], ["Ge", 0.4908, 0.0072, 0.091], ["Ge", 0.7545, 0.253, 0.0877], ["Ge", 0.5005, 0.5027, 0.0844], ["Ge", 0.7538, 0.7474, 0.088], ["Ge", 0.1316, 0.3854, 0.0379], ["Ge", 0.3765, 0.1295, 0.0442], ["Ge", 0.139, 0.8832, 0.0422], ["Ge", 0.3833, 0.6371, 0.0392], ["Ge", 0.6368, 0.3799, 0.043], ["Ge", 0.889, 0.1414, 0.0426], ["Ge", 0.6221, 0.8834, 0.0539], ["Ge", 0.8873, 0.6295, 0.0444], ["Ge", 0.9846, 0.2859, 0.9924], ["Ge", 0.2723, 0.9975, 0.9959], ["Ge", 0.0331, 0.7379, 0.0013], ["Ge", 0.2432, 0.5321, 0.9937], ["Ge", 0.5386, 0.2199, 0.0058], ["Ge", 0.7357, 0.0195, 0.0145], ["Ge", 0.4968, 0.7967, 0.0021], ["Ge", 0.7746, 0.4983, 0.0], ["O", 0.7121, 0.3348, 0.8083], ["O", 0.6715, 0.1588, 0.457], ["O", 0.4878, 0.0719, 0.5689], ["O", 0.945, 0.7837, 0.6487], ["Zr", 0.6141, 0.4287, 0.8571], ["O", 0.0313, 0.4468, 0.7215], ["Zr", 0.4765, 0.8985, 0.7461], ["Zr", 0.5626, 0.699, 0.8184], ["O", 0.6606, 0.4844, 0.6326], ["Zr", 0.0689, 0.6365, 0.7434], ["Zr", 0.5746, 0.3679, 0.7571], ["O", 0.2085, 0.4033, 0.6512], ["Zr", 0.0295, 0.0744, 0.7995], ["O", 0.6398, 0.9365, 0.6158], ["O", 0.7345, 0.4389, 0.7293], ["O", 0.2985, 0.3387, 0.465], ["O", 0.9963, 0.5486, 0.6036], ["O", 0.4711, 0.4971, 0.8897], ["O", 0.576, 0.7914, 0.9565], ["O", 0.4551, 0.5133, 0.4926], ["O", 0.8687, 0.3887, 0.9758], ["O", 0.1692, 0.6215, 0.8734], ["O", 0.8917, 0.9662, 0.8324], ["O", 0.4421, 0.7684, 0.6665], ["P", 0.1844, 0.9416, 0.7344], ["O", 0.4786, 0.5692, 0.5837], ["O", 0.3124, 0.9286, 0.7211], ["Zr", 0.5, 0.8908, 0.9112], ["O", 0.8451, 0.2115, 0.8794], ["O", 0.8699, 0.3504, 0.4566], ["Zr", 0.3638, 0.3527, 0.6872], ["Zr", 0.6425, 0.0419, 0.6667], ["O", 0.3868, 0.6498, 0.8332], ["Zr", 0.9648, 0.9129, 0.6951], ["O", 0.4915, 0.2396, 0.7897], ["O", 0.3064, 0.4988, 0.945], ["O", 0.2504, 0.4405, 0.5524], ["O", 0.5228, 0.2764, 0.8743], ["O", 0.5579, 0.8164, 0.8614], ["O", 0.5633, 0.5096, 0.7979], ["O", 0.0249, 0.001, 0.6359], ["O", 0.0896, 0.0752, 0.8551], ["Zr", 0.3087, 0.263, 0.786], ["Zr", 0.2319, 0.1027, 0.8901], ["O", 0.6147, 0.9543, 0.7181], ["O", 0.6657, 0.6057, 0.8602], ["Zr", 0.5714, 0.6115, 0.5327], ["O", 0.7895, 0.7905, 0.484], ["O", 0.619, 0.6365, 0.4624], ["O", 0.1159, 0.2373, 0.7846], ["O", 0.398, 0.4295, 0.7459], ["P", 0.7512, 0.2139, 0.7894], ["O", 0.3605, 0.7796, 0.9122], ["Zr", 0.7908, 0.6277, 0.9022], ["O", 0.2547, 0.6327, 0.7325], ["O", 0.9038, 0.7296, 0.7305], ["O", 0.7188, 0.1953, 0.6546], ["O", 0.9647, 0.993, 0.4871], ["Zr", 0.8909, 0.8136, 0.7982], ["Zr", 0.3309, 0.4838, 0.6035], ["O", 0.2364, 0.637, 0.6138], ["O", 0.9053, 0.738, 0.5727], ["O", 0.8727, 0.4229, 0.6482], ["O", 0.0822, 0.4838, 0.4778], ["O", 0.6991, 0.2122, 0.7464], ["Zr", 0.9159, 0.8502, 0.519], ["Zr", 0.0477, 0.4654, 0.6598], ["Zr", 0.2528, 0.4833, 0.4951], ["P", 0.8681, 0.88, 0.9452], ["O", 0.7875, 0.937, 0.5559], ["O", 0.1369, 0.5201, 0.7895], ["O", 0.1754, 0.9752, 0.78], ["P", 0.1341, 0.9514, 0.615], ["O", 0.5435, 0.3386, 0.695], ["O", 0.7254, 0.7349, 0.7868], ["O", 0.0922, 0.6307, 0.6748], ["O", 0.7875, 0.8139, 0.9161], ["O", 0.2532, 0.2679, 0.9027], ["Zr", 0.0057, 0.3794, 0.7816], ["O", 0.0233, 0.2661, 0.941], ["O", 0.6376, 0.1097, 0.9846], ["O", 0.1368, 0.1417, 0.4558], ["O", 0.4689, 0.0865, 0.6597], ["O", 0.7037, 0.1165, 0.8173], ["O", 0.3131, 0.4074, 0.8202], ["Zr", 0.5584, 0.6394, 0.651], ["Zr", 0.8052, 0.858, 0.6141], ["Zr", 0.3301, 0.625, 0.893], ["O", 0.4769, 0.7333, 0.7644], ["O", 0.812, 0.9574, 0.6688], ["O", 0.4696, 0.2871, 0.9645], ["Zr", 0.0241, 0.5927, 0.8441], ["O", 0.7357, 0.5918, 0.9604], ["O", 0.8885, 0.7094, 0.8518], ["Zr", 0.5007, 0.1074, 0.8408], ["O", 0.9926, 0.4026, 0.8435], ["O", 0.0934, 0.8807, 0.576], ["O", 0.6227, 0.0301, 0.8867], ["O", 0.9469, 0.5442, 0.9027], ["Zr", 0.6025, 0.9477, 0.5497], ["O", 0.8107, 0.898, 0.9881], ["O", 0.4878, 0.9813, 0.7979], ["O", 0.9798, 0.8041, 0.9535], ["O", 0.7257, 0.5429, 0.5492], ["O", 0.1852, 0.8476, 0.6421], ["O", 0.7505, 0.4284, 0.8958], ["O", 0.2979, 0.2353, 0.7225], ["O", 0.9366, 0.9538, 0.7571], ["O", 0.7134, 0.7041, 0.6203], ["Zr", 0.8076, 0.56, 0.6017], ["O", 0.5629, 0.7793, 0.5447], ["Zr", 0.7934, 0.052, 0.8753], ["O", 0.2676, 0.6633, 0.4855], ["Zr", 0.7706, 0.6137, 0.7438], ["O", 0.2284, 0.0441, 0.6063], ["O", 0.3979, 0.03, 0.8907], ["O", 0.6493, 0.6473, 0.7012], ["Zr", 0.3278, 0.5513, 0.7857], ["O", 0.1346, 0.6384, 0.9786], ["O", 0.0501, 0.7333, 0.7974], ["O", 0.3209, 0.1453, 0.8318], ["O", 0.0444, 0.7532, 0.4918], ["O", 0.5554, 0.9804, 0.4914], ["Zr", 0.3878, 0.1324, 0.6115], ["Zr", 0.0633, 0.7131, 0.6095], ["O", 0.1243, 0.8205, 0.7235], ["Zr", 0.7162, 0.3584, 0.6718], ["O", 0.8892, 0.2148, 0.7874], ["Zr", 0.3999, 0.3478, 0.9145], ["O", 0.8942, 0.0005, 0.9271], ["O", 0.2115, 0.0443, 0.95], ["O", 0.3933, 0.3098, 0.6216], ["O", 0.112, 0.0278, 0.7088], ["Zr", 0.9173, 0.3591, 0.9008], ["O", 0.3987, 0.5422, 0.6643], ["Zr", 0.2852, 0.6995, 0.6734], ["O", 0.912, 0.544, 0.7807], ["O", 0.4015, 0.9138, 0.982]]}, "structure_after_r2scan": {"lattice_angstrom": [[11.361, 0.0, 0.0], [0.0, 11.361, 0.0], [0.0, 0.0, 32.475]], "sites_fractional": [["Ge", 0.0298, 0.0182, 0.4377], ["Ge", 0.2257, 0.2303, 0.4287], ["Ge", 0.975, 0.4605, 0.4342], ["Ge", 0.1113, 0.703, 0.4776], ["Ge", 0.5609, 0.05, 0.4409], ["Ge", 0.7617, 0.2638, 0.4281], ["Ge", 0.4941, 0.5449, 0.4358], ["Ge", 0.723, 0.7299, 0.4376], ["Ge", 0.1178, 0.3696, 0.387], ["Ge", 0.388, 0.1234, 0.3975], ["Ge", 0.1349, 0.8581, 0.3983], ["Ge", 0.3433, 0.6628, 0.3958], ["Ge", 0.6151, 0.3903, 0.3939], ["Ge", 0.8841, 0.1217, 0.3908], ["Ge", 0.6273, 0.8838, 0.3954], ["Ge", 0.8683, 0.6173, 0.3963], ["Ge", 0.9972, 0.2462, 0.3456], ["Ge", 0.2555, 0.9949, 0.3529], ["Ge", 0.9976, 0.7472, 0.3524], ["Ge", 0.2536, 0.5061, 0.3506], ["Ge", 0.499, 0.2526, 0.3508], ["Ge", 0.7532, 0.9981, 0.3493], ["Ge", 0.498, 0.7525, 0.3511], ["Ge", 0.7478, 0.501, 0.3491], ["Ge", 0.125, 0.125, 0.3061], ["Ge", 0.375, 0.375, 0.3061], ["Ge", 0.125, 0.625, 0.3061], ["Ge", 0.375, 0.875, 0.3061], ["Ge", 0.625, 0.125, 0.3061], ["Ge", 0.875, 0.375, 0.3061], ["Ge", 0.625, 0.625, 0.3061], ["Ge", 0.875, 0.875, 0.3061], ["Ge", 0.0, 0.0, 0.2624], ["Ge", 0.25, 0.25, 0.2624], ["Ge", 0.0, 0.5, 0.2624], ["Ge", 0.25, 0.75, 0.2624], ["Ge", 0.5, 0.0, 0.2624], ["Ge", 0.75, 0.25, 0.2624], ["Ge", 0.5, 0.5, 0.2624], ["Ge", 0.75, 0.75, 0.2624], ["Ge", 0.125, 0.375, 0.2186], ["Ge", 0.375, 0.125, 0.2186], ["Ge", 0.125, 0.875, 0.2186], ["Ge", 0.375, 0.625, 0.2186], ["Ge", 0.625, 0.375, 0.2186], ["Ge", 0.875, 0.125, 0.2186], ["Ge", 0.625, 0.875, 0.2186], ["Ge", 0.875, 0.625, 0.2186], ["Ge", 0.0, 0.25, 0.1749], ["Ge", 0.25, 0.0, 0.1749], ["Ge", 0.0, 0.75, 0.1749], ["Ge", 0.25, 0.5, 0.1749], ["Ge", 0.5, 0.25, 0.1749], ["Ge", 0.75, 0.0, 0.1749], ["Ge", 0.5, 0.75, 0.1749], ["Ge", 0.75, 0.5, 0.1749], ["Ge", 0.125, 0.125, 0.1312], ["Ge", 0.375, 0.375, 0.1312], ["Ge", 0.125, 0.625, 0.1312], ["Ge", 0.375, 0.875, 0.1312], ["Ge", 0.625, 0.125, 0.1312], ["Ge", 0.875, 0.375, 0.1312], ["Ge", 0.625, 0.625, 0.1312], ["Ge", 0.875, 0.875, 0.1312], ["Ge", 0.0023, 0.0011, 0.0858], ["Ge", 0.2464, 0.2537, 0.0848], ["Ge", 0.0021, 0.4993, 0.0864], ["Ge", 0.2528, 0.7485, 0.0862], ["Ge", 0.4885, 0.0061, 0.0909], ["Ge", 0.7538, 0.2514, 0.088], ["Ge", 0.4984, 0.5013, 0.0851], ["Ge", 0.7511, 0.7481, 0.0879], ["Ge", 0.1215, 0.3778, 0.0373], ["Ge", 0.3693, 0.1222, 0.0429], ["Ge", 0.1307, 0.8765, 0.0422], ["Ge", 0.377, 0.6297, 0.0381], ["Ge", 0.6288, 0.3727, 0.0439], ["Ge", 0.8821, 0.134, 0.042], ["Ge", 0.6125, 0.8767, 0.0527], ["Ge", 0.877, 0.6246, 0.043], ["Ge", 0.9713, 0.2782, 0.9915], ["Ge", 0.2607, 0.9878, 0.9955], ["Ge", 0.0241, 0.7317, 0.0011], ["Ge", 0.2301, 0.5244, 0.9942], ["Ge", 0.5316, 0.2139, 0.0058], ["Ge", 0.727, 0.0132, 0.0143], ["Ge", 0.487, 0.7888, 0.0004], ["Ge", 0.7626, 0.4885, 0.0008], ["O", 0.677, 0.3097, 0.8058], ["O", 0.6673, 0.1617, 0.4554], ["O", 0.452, 0.0733, 0.5664], ["O", 0.9154, 0.7891, 0.6466], ["Zr", 0.5871, 0.4134, 0.8545], ["O", 0.9782, 0.4348, 0.7187], ["Zr", 0.4362, 0.885, 0.7418], ["Zr", 0.5263, 0.6869, 0.8172], ["O", 0.6109, 0.4879, 0.6307], ["Zr", 0.0202, 0.616, 0.7404], ["Zr", 0.5388, 0.3503, 0.755], ["O", 0.1674, 0.3988, 0.6513], ["Zr", 0.9941, 0.0528, 0.7978], ["O", 0.6031, 0.9371, 0.6144], ["O", 0.7014, 0.4104, 0.7264], ["O", 0.2713, 0.3294, 0.4668], ["O", 0.9557, 0.5495, 0.6023], ["O", 0.4376, 0.4735, 0.8864], ["O", 0.5578, 0.7795, 0.9532], ["O", 0.4397, 0.5068, 0.4871], ["O", 0.854, 0.3791, 0.9757], ["O", 0.14, 0.5975, 0.866], ["O", 0.8605, 0.9469, 0.8319], ["O", 0.3952, 0.7627, 0.6733], ["P", 0.1405, 0.924, 0.741], ["O", 0.4306, 0.564, 0.5771], ["O", 0.2657, 0.9314, 0.7253], ["Zr", 0.4666, 0.8733, 0.9096], ["O", 0.8101, 0.1947, 0.8791], ["O", 0.868, 0.3575, 0.4554], ["Zr", 0.3224, 0.3534, 0.6874], ["Zr", 0.6051, 0.0397, 0.6656], ["O", 0.3583, 0.6204, 0.8312], ["Zr", 0.9246, 0.9102, 0.6954], ["O", 0.4525, 0.2306, 0.7893], ["O", 0.283, 0.4812, 0.9447], ["O", 0.2154, 0.4273, 0.5506], ["O", 0.4963, 0.2581, 0.872], ["O", 0.52, 0.8109, 0.8571], ["O", 0.5694, 0.5013, 0.7919], ["O", 0.0208, 0.0093, 0.6507], ["O", 0.0554, 0.0673, 0.8534], ["Zr", 0.2683, 0.2463, 0.7863], ["Zr", 0.1992, 0.0858, 0.8892], ["O", 0.5759, 0.9348, 0.7127], ["O", 0.6204, 0.5933, 0.8632], ["Zr", 0.5342, 0.6136, 0.5309], ["O", 0.792, 0.7763, 0.4829], ["O", 0.6045, 0.6401, 0.4606], ["O", 0.077, 0.2201, 0.7838], ["O", 0.3664, 0.4308, 0.7463], ["P", 0.7117, 0.1884, 0.787], ["O", 0.334, 0.7524, 0.9108], ["Zr", 0.7571, 0.6103, 0.9017], ["O", 0.2089, 0.6205, 0.7315], ["O", 0.8552, 0.6957, 0.7316], ["O", 0.6784, 0.1938, 0.6499], ["O", 0.9665, 0.9655, 0.4833], ["Zr", 0.8502, 0.7933, 0.7974], ["Zr", 0.2919, 0.477, 0.6016], ["O", 0.1912, 0.625, 0.6123], ["O", 0.8518, 0.7309, 0.5744], ["O", 0.8261, 0.4235, 0.644], ["O", 0.0743, 0.5253, 0.4725], ["O", 0.654, 0.1846, 0.7448], ["Zr", 0.8947, 0.853, 0.5226], ["Zr", 0.0039, 0.4588, 0.6568], ["Zr", 0.2494, 0.4794, 0.4955], ["P", 0.8545, 0.8668, 0.9448], ["O", 0.7566, 0.936, 0.5552], ["O", 0.0901, 0.4957, 0.7856], ["O", 0.1298, 0.9248, 0.7879], ["P", 0.0966, 0.9547, 0.6174], ["O", 0.5018, 0.3281, 0.6934], ["O", 0.6862, 0.7227, 0.7878], ["O", 0.0492, 0.6203, 0.6743], ["O", 0.7753, 0.7912, 0.9183], ["O", 0.2318, 0.2475, 0.9035], ["Zr", 0.9614, 0.356, 0.7792], ["O", 0.9994, 0.2509, 0.9395], ["O", 0.6326, 0.1063, 0.9842], ["O", 0.1304, 0.1283, 0.4543], ["O", 0.4309, 0.08, 0.6569], ["O", 0.668, 0.0926, 0.8163], ["O", 0.268, 0.3906, 0.8189], ["Zr", 0.5201, 0.6385, 0.6558], ["Zr", 0.7665, 0.8547, 0.6138], ["Zr", 0.2963, 0.5995, 0.8913], ["O", 0.4364, 0.727, 0.765], ["O", 0.7796, 0.9627, 0.6659], ["O", 0.4631, 0.2788, 0.9638], ["Zr", 0.9848, 0.569, 0.8417], ["O", 0.7099, 0.5726, 0.9606], ["O", 0.8498, 0.6868, 0.8505], ["Zr", 0.4673, 0.0887, 0.8389], ["O", 0.9583, 0.3782, 0.8419], ["O", 0.0176, 0.9096, 0.5814], ["O", 0.5912, 0.0119, 0.8867], ["O", 0.9156, 0.5251, 0.901], ["Zr", 0.5707, 0.9504, 0.5481], ["O", 0.7992, 0.8893, 0.9877], ["O", 0.4531, 0.9757, 0.7924], ["O", 0.9718, 0.8001, 0.9534], ["O", 0.6845, 0.545, 0.549], ["O", 0.1534, 0.8368, 0.6331], ["O", 0.7205, 0.4128, 0.8929], ["O", 0.2597, 0.2342, 0.7223], ["O", 0.8818, 0.9298, 0.7557], ["O", 0.6725, 0.7048, 0.6256], ["Zr", 0.766, 0.5633, 0.6012], ["O", 0.5322, 0.7821, 0.5431], ["Zr", 0.7612, 0.0345, 0.8745], ["O", 0.254, 0.6583, 0.4927], ["Zr", 0.7226, 0.5801, 0.7499], ["O", 0.1919, 0.0405, 0.6032], ["O", 0.3649, 0.0105, 0.888], ["O", 0.6016, 0.6203, 0.7059], ["Zr", 0.2739, 0.5373, 0.7855], ["O", 0.1249, 0.6324, 0.978], ["O", 0.008, 0.7082, 0.7948], ["O", 0.2853, 0.1267, 0.8306], ["O", 0.038, 0.737, 0.5259], ["O", 0.5457, 0.987, 0.4893], ["Zr", 0.3507, 0.1307, 0.6091], ["Zr", 0.0254, 0.7134, 0.6015], ["O", 0.0841, 0.8132, 0.7193], ["Zr", 0.6707, 0.3562, 0.6671], ["O", 0.8495, 0.1892, 0.7837], ["Zr", 0.3797, 0.3267, 0.9146], ["O", 0.872, 0.9854, 0.9241], ["O", 0.1919, 0.0298, 0.9502], ["O", 0.3538, 0.3069, 0.6216], ["O", 0.0611, 0.0273, 0.7276], ["Zr", 0.8888, 0.3402, 0.8995], ["O", 0.3573, 0.5399, 0.6624], ["Zr", 0.2373, 0.6868, 0.6726], ["O", 0.8642, 0.5155, 0.7847], ["O", 0.3865, 0.9016, 0.9796]]}, "definitions": "The barrier for holes is the channel's valence edge less the insulator's, and that for electrons is the insulator's conduction edge less the channel's. By our own rule, the glass's valence edge passes over one filled level for every 20 anions, which in oxides usually puts it 0.2 to 0.7 eV under the highest, and with nitrogen can put it further. Its conduction edge passes over up to as many empty levels that are spread over fewer than ten atoms.", "run_times": ["r²SCAN and HSE06 on the channel's crystal in our DFT code (8 atoms): 44 s on 16 vCPUs (Intel Xeon).", "melt, quench and vibrations of the glass with PET-MAD, 6 runs (107 atoms): 3,050 to 3,135 s each on 4 vCPUs (AMD EPYC).", "r²SCAN relaxation of the glass in our DFT code, 6 runs (107 atoms): 244 to 1,217 s each on 16 vCPUs (AMD EPYC, Intel Xeon).", "levels of the glass in our DFT code, once with HSE06 and twice with dielectric-dependent PBE0, 6 runs (107 atoms): 232 to 484 s each on 16 vCPUs (AMD EPYC, Intel Xeon).", "melt and quench of the insulator on the channel with PET-MAD, 10 runs (226 atoms): 833 to 1,445 s each on 16 vCPUs (AMD EPYC).", "r²SCAN relaxation of the stack in our DFT code, 10 runs (226 atoms): 252 to 714 s each on 16 vCPUs (AMD EPYC, Intel Xeon)."]}